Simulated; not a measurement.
{"formula": "AlF3", "space_group": "Cmcm", "property": "phonon spectrum", "method": {"name": "harmonic phonons by finite displacements in r²SCAN", "program": "The DFT code for the forces and phonopy 4.13 for the interpolation, with our own scripts for the force constants and sums", "known_error": "In our tests of r²SCAN on insulators without moments, the highest optical frequency at Γ, without any longitudinal shift, was typically 1.3% from the measured one (91 crystals) and the entropy at 298 K 1.2% (62), with nine in ten within about 6 and 4%, but one soft polar mode was 30% too low."}, "notes": ["The force constants are from frozen waves at 6 distinct wavevectors, on a superlattice that is at least 13 Å across.", "The LO–TO splitting is from Born charges and ε∞ found by perturbation theory with r²SCAN.", "The optical frequencies at Γ are without the shift of the longitudinal modes.", "The sums over the modes are given whether or not the crystal survives to each temperature, and leave out anharmonicity and thermal expansion.", "An instability between the calculated wavevectors could be missed, as could a weak one to a uniform strain.", "The Debye temperature is that of a Debye spectrum with the same mean frequency, and can lie far from the usual one, which rests on the sound waves.", "The dispersion's lines are in the reciprocal axes of the conventional cell, and run from Γ up to the wave that doubles the primitive cell. A point with * is interpolated, which is least sure for the lowest branches, and can make a real mode imaginary. At ζ = 0 the longitudinal modes have their shift for that direction.", "Wavevectors q are in the reciprocal axes of the conventional cell. After ≡ comes the shortest equivalent one.", "The remaining notes are on the crystal's structure and ground state.", "A real form can lie above another if it is made at high pressure or temperature. DFT can also misrank two forms, as r²SCAN puts rutile above anatase, and hcp Co above bcc.", "The gap of a halide in r²SCAN is typically 25 to 35% too narrow, by our tests."], "values": {"has_imaginary_modes": false, "highest_frequency_cm-1": 797, "optical_frequencies_at_gamma_cm-1": [71, 94, 118, 126, 128, 149, 169, 170, 208, 212, 225, 236, 237, 238, 247, 253, 258, 258, 262, 262, 267, 270, 274, 279, 279, 285, 287, 290, 290, 297, 300, 324, 331, 334, 341, 363, 373, 374, 375, 380, 396, 407, 470, 472, 479, 481, 559, 560, 569, 572, 583, 605, 605, 623, 627, 633, 633, 633, 638, 640, 642, 643, 644, 646, 650, 654, 655, 684, 684], "highest_longitudinal_frequency_at_gamma_cm-1": 797, "frequencies_at_zone_boundary_cm-1": {"q = (1/2, 1/2, 0)": [70, 87, 90, 137, 146, 147, 149, 163, 165, 170, 175, 176, 185, 195, 199, 200, 211, 233, 244, 248, 253, 258, 270, 271, 272, 274, 276, 279, 296, 320, 323, 330, 342, 343, 347, 348, 369, 373, 374, 383, 390, 391, 400, 433, 434, 438, 447, 478, 487, 488, 533, 536, 549, 560, 563, 581, 584, 586, 590, 606, 629, 637, 643, 645, 646, 652, 691, 694, 709, 724, 726, 768], "q = (1, 0, 0) ≡ (0, 1, 0)": [72, 91, 95, 137, 139, 148, 150, 153, 156, 159, 173, 180, 195, 196, 197, 210, 221, 231, 251, 253, 255, 255, 262, 263, 268, 270, 272, 287, 300, 317, 317, 332, 342, 343, 344, 347, 365, 374, 377, 387, 390, 392, 401, 433, 439, 441, 447, 478, 480, 489, 538, 538, 547, 560, 560, 579, 584, 586, 589, 605, 630, 639, 643, 645, 649, 651, 690, 694, 709, 724, 727, 766], "q = (0, 0, 1/2)": [85, 85, 86, 86, 148, 148, 149, 149, 156, 156, 190, 190, 219, 219, 228, 228, 231, 231, 233, 233, 242, 242, 248, 248, 251, 251, 310, 310, 315, 315, 317, 317, 333, 333, 345, 345, 346, 346, 366, 366, 401, 401, 411, 411, 419, 419, 471, 471, 485, 485, 551, 551, 552, 552, 589, 589, 590, 590, 603, 603, 637, 637, 638, 638, 652, 652, 698, 698, 699, 699, 753, 753], "q = (1, 0, 1/2) ≡ (0, 1, 1/2)": [110, 110, 138, 138, 146, 146, 150, 150, 160, 160, 166, 166, 208, 208, 216, 216, 225, 225, 233, 233, 234, 234, 289, 289, 294, 294, 301, 301, 305, 305, 323, 323, 344, 344, 375, 375, 379, 379, 409, 409, 410, 410, 420, 420, 428, 428, 466, 466, 467, 467, 481, 481, 523, 523, 587, 587, 590, 590, 592, 592, 597, 597, 605, 605, 642, 642, 724, 724, 745, 745, 764, 764], "q = (1/2, 1/2, 1/2)": [112, 112, 135, 135, 145, 145, 156, 156, 160, 160, 165, 165, 208, 208, 212, 212, 218, 218, 229, 229, 247, 247, 288, 288, 293, 293, 305, 305, 311, 311, 320, 320, 342, 342, 370, 370, 382, 382, 406, 406, 413, 413, 419, 419, 424, 424, 468, 468, 470, 470, 482, 482, 521, 521, 588, 588, 591, 591, 593, 593, 595, 595, 606, 606, 640, 640, 724, 724, 746, 746, 764, 764]}, "dispersion_cm-1": {"(ζ, 0, 0)": {"ζ = 0": [0, 0, 0, 71, 94, 118, 126, 128, 149, 169, 170, 208, 212, 225, 236, 237, 238, 247, 253, 258, 258, 262, 262, 267, 270, 274, 279, 280, 285, 287, 290, 290, 297, 300, 327, 334, 341, 363, 373, 374, 375, 380, 395, 396, 407, 470, 472, 479, 481, 559, 560, 569, 572, 583, 605, 621, 623, 627, 633, 633, 633, 638, 640, 643, 644, 646, 650, 654, 655, 683, 684, 783], "ζ = 1/2*": [91, 93, 105, 116, 125, 134, 164, 165, 166, 168, 175, 180, 183, 207, 209, 211, 212, 214, 223, 244, 252, 262, 264, 265, 272, 277, 293, 305, 309, 311, 319, 331, 343, 344, 345, 348, 366, 369, 369, 376, 383, 388, 399, 415, 424, 454, 463, 469, 485, 506, 541, 543, 560, 562, 567, 568, 583, 587, 607, 608, 612, 616, 619, 645, 646, 652, 700, 713, 715, 717, 730, 761], "ζ = 1": [72, 91, 95, 137, 139, 148, 150, 153, 156, 159, 173, 180, 195, 196, 197, 210, 221, 231, 251, 253, 255, 255, 262, 263, 268, 270, 272, 287, 300, 317, 317, 332, 342, 343, 344, 347, 365, 374, 377, 387, 390, 392, 401, 433, 439, 441, 447, 478, 480, 489, 538, 538, 547, 560, 560, 579, 584, 586, 589, 605, 630, 639, 643, 645, 649, 651, 690, 694, 709, 724, 727, 766]}, "(0, ζ, 0)": {"ζ = 0": [0, 0, 0, 71, 94, 118, 126, 128, 149, 169, 170, 208, 212, 225, 236, 237, 238, 247, 253, 258, 259, 262, 263, 267, 270, 274, 279, 279, 285, 287, 290, 290, 297, 301, 324, 331, 341, 363, 373, 374, 375, 380, 396, 400, 407, 470, 472, 479, 481, 559, 560, 569, 572, 583, 605, 620, 623, 627, 633, 633, 636, 638, 640, 642, 643, 646, 650, 654, 655, 683, 684, 782], "ζ = 1/2*": [56, 61, 93, 98, 101, 139, 140, 146, 156, 166, 173, 192, 200, 206, 206, 218, 228, 237, 256, 256, 258, 260, 260, 266, 269, 272, 280, 285, 298, 301, 302, 316, 328, 330, 339, 339, 357, 363, 366, 374, 376, 381, 389, 400, 415, 474, 476, 479, 486, 546, 547, 554, 559, 562, 570, 571, 585, 617, 620, 621, 629, 640, 644, 644, 647, 653, 674, 679, 697, 699, 706, 776], "ζ = 1": [72, 91, 95, 137, 139, 148, 150, 153, 156, 159, 173, 180, 195, 196, 197, 210, 221, 231, 251, 253, 255, 255, 262, 263, 268, 270, 272, 287, 300, 317, 317, 332, 342, 343, 344, 347, 365, 374, 377, 387, 390, 392, 401, 433, 439, 441, 447, 478, 480, 489, 538, 538, 547, 560, 560, 579, 584, 586, 589, 605, 630, 639, 643, 645, 649, 651, 690, 694, 709, 724, 727, 766]}, "(0, 0, ζ)": {"ζ = 0": [0, 0, 0, 71, 94, 118, 126, 128, 149, 169, 170, 208, 212, 225, 236, 237, 238, 247, 253, 258, 258, 262, 262, 267, 270, 274, 279, 279, 285, 287, 290, 290, 297, 300, 324, 331, 334, 360, 373, 374, 375, 380, 396, 407, 433, 470, 472, 479, 481, 559, 560, 572, 572, 583, 605, 605, 623, 627, 633, 633, 633, 638, 640, 642, 643, 644, 647, 650, 655, 683, 684, 797], "ζ = 1/4*": [47, 48, 78, 88, 111, 120, 123, 158, 161, 190, 195, 196, 196, 206, 224, 226, 230, 244, 245, 246, 248, 250, 255, 255, 259, 270, 293, 301, 302, 302, 313, 315, 317, 322, 328, 329, 332, 357, 366, 367, 373, 381, 398, 405, 445, 470, 472, 475, 478, 537, 538, 551, 577, 577, 588, 594, 596, 600, 602, 616, 635, 635, 641, 641, 650, 654, 680, 680, 694, 694, 700, 786], "ζ = 1/2": [85, 85, 86, 86, 148, 148, 149, 149, 156, 156, 190, 190, 219, 219, 228, 228, 231, 231, 233, 233, 242, 242, 248, 248, 251, 251, 310, 310, 315, 315, 317, 317, 333, 333, 345, 345, 346, 346, 366, 366, 401, 401, 411, 411, 419, 419, 471, 471, 485, 485, 551, 551, 552, 552, 589, 589, 590, 590, 603, 603, 637, 637, 638, 638, 652, 652, 698, 698, 699, 699, 753, 753]}}, "density_of_states": {"bin_width_cm-1": 40, "percent_of_modes": [0, 1, 4, 7, 7, 9, 8, 7, 8, 9, 3, 5, 3, 4, 7, 8, 2, 3, 4, 1]}, "mean_frequency_cm-1": 388, "mean_frequency_by_element_cm-1": {"Al": 467, "F": 362}, "debye_temperature_of_the_mean_frequency_K": 745, "widest_gap_cm-1": 0, "zero_point_energy_meV_per_atom": 72.2, "vibrational_free_energy_meV_per_atom": {"50 K": 72, "100 K": 71, "200 K": 65, "298 K": 51, "600 K": -26, "1000 K": -182}, "vibrational_entropy_J_per_K_mol_atoms": {"50 K": 0.6, "100 K": 3.1, "200 K": 10.0, "298 K": 16.5, "600 K": 31.2, "1000 K": 43.3}, "isochoric_heat_capacity_J_per_K_mol_atoms": {"50 K": 1.7, "100 K": 6.3, "200 K": 14.0, "298 K": 18.4, "600 K": 22.9, "1000 K": 24.2}, "isochoric_specific_heat_at_298_K_J_per_g_K": 0.876, "mean_on_site_force_constant_N_per_m": {"Al": 398, "F": 184}, "rms_displacement_along_one_axis_at_298_K_Å": {"Al": 0.064, "F": 0.09}, "rms_displacement_along_one_axis_at_0_K_Å": {"Al": 0.042, "F": 0.058}, "rms_displacement_by_axis_at_298_K_Å": {"Al": {"a": 0.064, "b": 0.064, "c": 0.062}, "F": {"a": 0.089, "b": 0.089, "c": 0.091}}}, "measured": ["Measured on AlF3 (R-3c): heat capacity 75.1 J/(mol K), or 18.8 J/(K·mol of atoms) (298 K).", "Measured on AlF3 (R-3c): heat capacity 75.1 J/(mol K) (298 K).", "Measured on AlF3 (R-3c): standard entropy 66.44 J/(mol K) (298 K).", "Measured on AlF3 (R-3c): standard entropy 66.48 J/(mol K), or 16.62 J/(K·mol of atoms) (single crystal, 298.15 K, heat capacity calorimetry).", "Measured on AlF3 (hexagonal, R-3c): standard entropy 66.4 J/(mol K) (298 K)."], "structure": {"cell": {"a": 6.927, "b": 11.936, "c": 7.083}, "sites": [["Al", "4a", 0, 0, 0], ["Al", "8d", 0.25, 0.25, 0], ["F", "4c", 0, 0.0274, 0.25], ["F", "8f", 0, 0.2861, 0.0355], ["F", "8g", 0.2223, 0.7269, 0.25], ["F", "16h", 0.1841, 0.1051, 0.5313]], "relaxed_in": "r²SCAN", "starting_structure": "a measured one from the Crystallography Open Database"}, "ground_state": {"method": "r²SCAN", "program": "dft", "energy_above_hull_meV_per_atom": 8, "magnetic_order": "none"}, "notes_on_the_results": {"notes": ["The zone's boundary is listed only where a wave doubles the cell. The softest mode there has 72% of its kinetic energy on F and 28% on Al.", "The spectrum has no gap wider than 6 cm⁻¹.", "The remaining notes are on the crystal's structure and ground state.", "The crystal lies 8 meV per atom above another structure of this formula, a measured one (COD 1000467) in space group R-3c."]}, "run_times": {"this_property": ["r²SCAN single point (24 atoms, 48 k-points): 21 s on 4 vCPUs (AMD EPYC).", "r²SCAN single point, 96 runs: from 8 s (24 atoms, 48 k-points) to 27 s (48 atoms, 24 k-points) on 16 vCPUs (AMD EPYC), summing to 24 min.", "r²SCAN DFPT permittivity and Born charges with their ground state (24 atoms, 36 k-points, further k-points of its own for the field's response): 9 s on 16 vCPUs (AMD EPYC).", "phonopy, phonon spectrum and thermal properties from given force constants (24 atoms): 5 s on 4 vCPUs (AMD EPYC).", "phonopy, phonon density of states from given force constants (24 atoms): 3 s on 4 vCPUs (AMD EPYC).", "phonopy, phonon dispersion from given force constants (24 atoms): 2 s on 4 vCPUs (AMD EPYC).", "Together these used 6.4 vCPU-hours."]}}